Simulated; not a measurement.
{"step": "cyclo[CH2CH2CH2CH2CH]* → cyclo[CH2CH2CH2CHCH]* + H*", "face": "D0₂₃-ZrAl₃(110)", "about": "Part of a network of reactions for the thermal atomic layer deposition of ZrAl3 on itself. The slab was cut from the crystal at rev-vdW-DF2's lattice (a = 4.007, c = 17.296 Å), and is 8.6 Å thick, with its lowest 57% of atoms held and Al outermost. In rev-vdW-DF2 it had the lowest surface energy of 26 endings of 5 low-index faces that aren't polar, each in its smallest cell, at chemical potentials midway between those of the film's equilibria with its two neighbouring solids. In rev-vdW-DF2's tests of this slab with Cl, CO and an adatom, a finer k-mesh than the energies' moved an energy of adsorption by up to 0.03 eV (1.9%), a wider cell (where the site was the same) by 0.01 eV (0.7%), and more held layers by 0.05 eV (3.6%), where the percentages are of those energies' mean size. The film is taken to be this form of the crystal, though it may grow in another, or be amorphous.", "method": "Plane-wave PAW DFT in our DFT code. rev-vdW-DF2 made the structures and vibrations, from starts that learned potentials proposed, and r²SCAN+rVV10, optB88-vdW and RPBE are single points on those structures. optB88-vdW is close kin to rev-vdW-DF2, so their agreement shows little, and RPBE has no dispersion, so it binds large fragments too weakly. A star marks what is adsorbed. Each fragment is alone in its cell on a clean face, where a film that grows is crowded and rough. Energies are electronic, with no zero-point energy unless they say so. The slab is Al66Zr18, with its lowest 48 atoms held, in a cell of 1.47 nm² by 27.5 Å, with a dipole correction. Its k-mesh is 2×2 shifted for structures and 3×3 shifted for energies, which are extrapolated from a Gaussian smearing of 0.2 eV. Each energy had a search for lower electronic states. rev-vdW-DF2's also tested for a magnet, and the other methods have spin only where it found one. Wavenumbers are with the slab held still, so by the reduced mass the stretch of a bond to one of its atoms is too low, by up to about half where that atom is much the lighter. Reactants and products are each at their lowest found, and apart, from runs that aren't among those timed here. Atoms count as bonded within 1.22 times the sum of their covalent radii plus 0.1 Å, and hollows of different stacking aren't told apart.", "search": "The learned potential PET-MAD began 18 scans and 40 guesses with the bonds half made, and refined the lowest, which it also tried at 24 other places. Another learned potential climbed from 32 copies of the lowest tops. DFT tried 4 of the lowest paths, and a lower one may exist. Moves between sites and conformers are taken to be faster than the step. One calculator jumped between all these structures, which is the likely cause of any warning on its trajectory's energy.", "known_errors": ["Against 15 barriers of small molecules on Ru, Rh, Ir and NiAl, derived from measurements (three are those of functionals that match molecular beams, one of them RPBE), the mean absolute error was 0.41 eV (46% of the mean size) in rev-vdW-DF2, 0.50 (55%) in r²SCAN+rVV10, 0.35 (39%) in optB88-vdW and 0.16 (18%) in RPBE. On average rev-vdW-DF2 put the 7 from the gas 0.56 eV (77%) too low, the 5 splittings on the surface 0.29 eV (31%) too low and the 3 recombinations 0.28 eV (22%) too high. In rev-vdW-DF2, 29 differences between them of over 0.2 eV (0.87 on average) were 58% off, and 86% had the right sign. So rev-vdW-DF2 missed our pass mark (0.2 eV and 25%, with differences under 50% off and 85% right in sign). RPBE met it. Trends between faces are barely tested. No measured case had a halogen, a precursor or a large ligand, or was on Mo or a silicide.", "A random 162 steps were searched again on PET-MAD alone, about three times as hard and from another seed. In rev-vdW-DF2 its top was over 0.1 eV lower (about 14% of a typical barrier) in 24, and that much higher in 11. Only 10 of the lower ones were converged saddles that lead to the products, and those were at most 0.5 eV lower.", "As a test of the program alone, VASP made r²SCAN+rVV10 single points on the same structures for 1099 steps of smaller fragments without spin. Its barriers differed from our DFT code's by a mean 0.004 eV (0.6% of their mean size), and by at most 0.03."], "outcome": "The top is a saddle that was converged on DFT's forces, with a negative curvature along its mode. DFT relaxations from its two sides gave the structures before and after it. Those could stop at 0.05 eV/Å, so either may be a shelf and no true minimum.", "top_above_the_reactants_eV": {"rev-vdW-DF2": 0.98, "r²SCAN+rVV10": 1.01, "optB88-vdW": 1.06, "RPBE": 1.1, "range": "0.12 eV, 12% of their mean size (0.08 eV without RPBE)"}, "reaction_energy_eV": {"rev-vdW-DF2": 0.02, "r²SCAN+rVV10": 0.05, "optB88-vdW": 0.0, "RPBE": 0.1, "range": "0.10 eV, of values near zero (0.05 eV without RPBE)", "signs": "too near zero to tell"}, "rates": {"about": "By transition-state theory, at kT/h over the highest in free energy of the top and the two sides, with no tunnelling, diffusion or count of equivalent paths. Where two fragments meet, a constant is per site, and is to be multiplied by both coverages. The adsorbate's atoms vibrate harmonically on a rigid slab, with imaginary modes and those under 50 cm⁻¹ raised to that, which understates the entropy of what is loosely bound.", "°C": [200, 300, 400], "forward": {"rev-vdW-DF2_zero_point_change_to_the_top_eV": -0.17, "rev-vdW-DF2_prefactor_over_the_top_at_300_°C_per_s": "3.6e+12", "log10_rate_constant_per_s": {"rev-vdW-DF2": [3.8, 5.4, 6.5], "r²SCAN+rVV10": [3.6, 5.2, 6.3], "optB88-vdW": [3.0, 4.7, 5.9], "RPBE": [2.6, 4.4, 5.7], "range": [1.2, 1.0, 0.8], "range_without_RPBE": [0.8, 0.7, 0.6]}}, "backward": {"rev-vdW-DF2_zero_point_change_to_the_top_eV": -0.02, "rev-vdW-DF2_prefactor_over_the_top_at_300_°C_per_s": "1.8e+13", "log10_rate_constant_per_s": {"rev-vdW-DF2": [3.2, 5.0, 6.3], "r²SCAN+rVV10": [3.2, 5.0, 6.3], "optB88-vdW": [2.2, 4.2, 5.6], "RPBE": [2.8, 4.7, 6.0], "range": [1.0, 0.8, 0.7], "range_without_RPBE": [1.0, 0.8, 0.7]}}}, "in_rev-vdW-DF2": {"apart": {"cyclo[CH2CH2CH2CH2CH]*": "C to 1 Al", "cyclo[CH2CH2CH2CHCH]*": "C to 1 Al (×2)", "H*": "H to 2 Al"}, "along_the_path": {"before": {"eV_against_the_top_on_the_structures_mesh": -0.9, "parting_C3–H4_Å": 1.11, "bonded": "C to 1 Al"}, "top": {"eV_against_the_top_on_the_structures_mesh": 0.0, "parting_C3–H4_Å": 1.62, "bonded": "C to 1 Al (×2); H to 1 Al and 1 Zr"}, "after": {"eV_against_the_top_on_the_structures_mesh": -0.51, "parting_C3–H4_Å": 2.81, "bonded": "C to 1 Al; H to 2 Al and 1 Zr"}}, "at_the_top": {"bonds_to_the_slab_Å": {"C1–Al(s)": [2.15], "C3–Al(s)": [2.49], "H4–Al(s)": [1.93], "H4–Zr(s)": [2.18]}, "own_bonds_Å": {"C1–C3": 1.43, "C3–C6": 1.51, "C6–C9": 1.54, "C1–C12": 1.53, "C9–C12": 1.54}, "bader_charge_e": -0.83, "bader_charges_e": {"C1": -0.43, "C3": -0.08, "C6": 0.04, "C9": 0.03, "C12": 0.05}, "work_function_eV": {"clean": 4.21, "with_it": 3.71}, "d_band_centre_of_the_bonded_atoms_when_clean_eV": 1.24, "largest_move_of_a_slab_atom_Å": 0.2, "wavenumbers_cm-1": "807i 49 64 75 143 185 215 286 427 563 642 756 799 818 850 887 914 937 993 1010 1024 1087 1123 1145 1162 1203 1249 1254 1262 1300 1363 1415 1426 1443 2845 2908 2913 2954 2967 2997 3031 3048", "structure_Å": "C1 0.00 0.00 2.31; H2 0.83 0.70 2.46; C3 -1.32 0.51 2.16; H4 -1.83 0.21 0.65; H5 -1.52 1.58 2.03; C6 -2.30 -0.36 2.92; H7 -3.27 -0.50 2.40; H8 -2.52 0.16 3.87; C9 -1.53 -1.67 3.16; H10 -1.84 -2.18 4.09; H11 -1.72 -2.38 2.34; C12 -0.04 -1.27 3.16; H13 0.29 -1.02 4.19; H14 0.61 -2.08 2.79; Al(s) 0.00 -0.19 0.16; Zr(s) -2.51 0.31 -1.42"}}, "run_times": ["a search for a fragment's poses with the learned potential PET-MAD (98 atoms): 552 s on 16 vCPUs (Intel Xeon).", "a search for a step's saddles with the learned potential PET-MAD (98 atoms): 1,511 s on 16 vCPUs (AMD EPYC).", "rev-vdW-DF2 search for a saddle and its ends in our DFT code, with the learned potential PET-MAD choosing the steps, 2 runs (98 atoms): 552 to 1,107 s each on 16 vCPUs (AMD EPYC, Intel Xeon).", "rev-vdW-DF2 relaxation of a slab in our DFT code (84 atoms): 34 s on 16 vCPUs (Intel Xeon).", "rev-vdW-DF2 single point on a slab in our DFT code, with a search for lower electronic states, 3 runs (84 to 98 atoms): 20 to 807 s each on 16 vCPUs (AMD EPYC, Intel Xeon).", "r²SCAN+rVV10 single point on a slab in our DFT code, with a search for lower electronic states, 2 runs (84 to 98 atoms): 112 to 186 s each on 16 vCPUs (AMD EPYC).", "optB88-vdW single point on a slab in our DFT code, with a search for lower electronic states, 2 runs (84 to 98 atoms): 46 to 71 s each on 16 vCPUs (AMD EPYC).", "RPBE single point on a slab in our DFT code, with a search for lower electronic states, 2 runs (84 to 98 atoms): 30 to 33 s each on 16 vCPUs (AMD EPYC).", "searches for saddles and their ends with a learned potential, and not DFT (98 atoms): 10 s on one shared H100.", "rev-vdW-DF2 force constants of an adsorbate by finite differences in our DFT code, 3 runs (98 atoms): 456 to 1,412 s each on 16 vCPUs (Intel Xeon)."]}